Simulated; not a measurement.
{"material": "amorphous Ta₄₃Hf₃₂Y₂₅ oxide", "family": "amorphous high-κ oxides", "design": {"base": "Ta", "second": "Hf", "second_percent": 32, "third": "Y", "third_percent": 25, "fourth": null, "fourth_percent": 0, "nitrogen": 0}, "nominal_atomic_percent": {"Hf": 10.36, "O": 67.64, "Ta": 13.92, "Y": 8.09}, "method": "One cell of this glass, which learned potentials quenched from the melt and DFT then relaxed. One cell's values scatter about the glass's. Springs kept the hot anions from pairing. So fast a quench leaves more disorder than a real glass has, and the composition may really crystallise or unmix. VASP then calculated the cells in r²SCAN+rVV10 at one k-point, without spin. A cell counts as relaxed if no force is over 0.15 eV/Å. A learned potential proposes how the ions follow a strain or a field, and directions in which it slides are pinned. That can leave one cell's modulus a fifth too high. The moduli are Voigt's averages, an upper bound. Neighbours are counted within 1.32 times the cation's usual distance to its three nearest anions, and their means are over the cations. The mean bond length averages each kind of bond's median. The formation energy is from the elements' crystals and molecules, whose runs had their own cutoff and k-meshes, with no correction. The electrons' responses are plain r²SCAN's. The spectrum is of independent electrons on a finer mesh, with the empty bands raised by HSE06's shift. Tauc's line is fitted where α is 30,000 to 200,000 per cm, and no gap is given where it ends well below the cells' lowest transitions. The index is at 633 nm, from ε∞ in a finite field, with that spectrum's dispersion.", "check_against_measurements": {"summary": "Against measurements on dense films and bulk glasses of oxides and oxynitrides, this method's mean error, and its root-mean-square error in a change, were: density 1% low and 5% (45 cases); Young's modulus 18% low and 21% (29 cases); index 1% high and 3% (34 cases); dielectric constant κ 3% low and 37% (76 cases); Tauc gap 13% low and 23% (31 cases, and 1 with no value). Over amorphous materials of all sorts, they were 1% high and 2% for 50 bond lengths, and 1% high and 13% for 53 coordination numbers. No formation energy or thermal conductivity was compared.", "properties": {"density": {"bar": "met", "least_change_taken_as_resolved": "12%"}, "Young's modulus": {"bar": "missed, with an error in a change of 21% (23% among films), against a bar of 11% and 64% for predicting no change", "least_change_taken_as_resolved": "26%"}, "refractive index": {"bar": "missed, with an error in a change of 4.1% among films, against a bar of 3.5% and 19% for predicting no change", "least_change_taken_as_resolved": "7%"}, "dielectric constant κ": {"bar": "missed, with an error in a change of 37% (45% among films), against a bar of 15% and 90% for predicting no change", "least_change_taken_as_resolved": "57%"}, "Tauc gap": {"bar": "missed, with an error in a change of 23%, against a bar of 9% and 39% for predicting no change", "least_change_taken_as_resolved": "26%"}, "mean bond length": {"bar": "missed, with an error in a change of 2.7% among films, against a bar of 2% and 22% for predicting no change", "least_change_taken_as_resolved": "4%"}, "mean coordination number": {"bar": "missed, with an error in a change of 13% (15% among films), against a bar of 10% and 69% for predicting no change", "least_change_taken_as_resolved": "17%"}}}, "atoms_in_the_cell": {"Hf": 11, "O": 69, "Ta": 14, "Y": 8}, "density_g_per_cm3": 7.775, "youngs_modulus_gpa": 102.899, "mean_coordination": 6.242, "mean_bond_length_angstrom": 2.122, "formation_energy_ev_per_atom": -3.438, "static_dielectric_constant": 19.729, "refractive_index": 2.06, "tauc_gap_ev": 4.927, "bulk_modulus_gpa": 99.503, "shear_modulus_gpa": 38.753, "electronic_dielectric_constant": 4.101, "hse06_gap_between_levels_at_gamma_ev": 4.721, "failures": [], "structure_from_the_learned_potential": {"cubic_cell_side_angstrom": 11.074, "positions_angstrom": {"Hf": [[6.981, 5.602, 7.082], [1.417, 10.823, 2.341], [0.211, 0.285, 5.323], [3.06, 10.134, 5.814], [10.689, 9.886, 10.06], [7.398, 10.115, 10.099], [9.876, 3.879, 7.675], [1.367, 7.339, 3.873], [9.224, 8.188, 5.546], [1.17, 3.545, 4.605], [3.644, 4.667, 6.193]], "O": [[2.984, 6.728, 2.612], [8.718, 2.926, 9.24], [0.537, 9.646, 0.692], [4.976, 9.334, 5.306], [8.144, 6.518, 5.742], [10.518, 7.162, 4.5], [2.359, 3.167, 6.294], [2.243, 0.167, 4.314], [0.04, 2.003, 4.501], [6.413, 3.227, 11.002], [8.136, 3.932, 6.483], [4.935, 2.583, 8.7], [6.873, 7.469, 8.241], [3.325, 0.414, 1.77], [6.403, 4.92, 9.021], [0.324, 0.535, 9.584], [4.805, 6.755, 10.205], [2.098, 5.843, 5.302], [2.536, 2.751, 3.294], [0.456, 6.673, 1.972], [10.475, 5.896, 10.687], [5.015, 10.919, 3.43], [9.097, 8.389, 9.752], [7.256, 0.676, 5.189], [0.438, 5.569, 8.35], [9.836, 1.53, 6.82], [1.488, 11.035, 6.852], [5.96, 8.792, 2.513], [5.971, 10.748, 0.419], [7.06, 1.748, 7.306], [9.115, 3.632, 1.175], [4.177, 0.409, 6.939], [7.591, 10.978, 2.874], [10.345, 7.752, 7.241], [10.767, 4.272, 5.956], [6.686, 0.942, 9.617], [3.67, 8.687, 7.412], [7.278, 9.378, 6.162], [5.397, 6.748, 6.356], [5.357, 2.508, 2.302], [4.955, 2.07, 4.945], [10.999, 4.49, 3.239], [11.023, 0.938, 1.594], [0.128, 3.081, 8.977], [3.322, 5.58, 7.898], [4.219, 4.597, 4.202], [8.881, 5.633, 8.322], [2.482, 3.359, 9.69], [5.662, 4.101, 6.43], [4.533, 4.714, 1.132], [0.51, 3.825, 0.572], [10.963, 10.291, 3.655], [2.312, 5.87, 10.582], [7.502, 3.437, 4.039], [9.056, 10.907, 11.017], [9.645, 10.221, 5.834], [0.692, 8.165, 9.428], [3.347, 0.453, 9.548], [6.234, 6.141, 2.87], [3.725, 8.94, 0.559], [7.349, 5.977, 0.505], [9.036, 8.376, 1.436], [1.819, 8.541, 5.499], [8.785, 5.906, 2.525], [1.939, 8.919, 2.723], [8.643, 10.547, 8.476], [6.835, 8.364, 0.063], [7.985, 8.508, 3.813], [5.844, 9.866, 8.581]], "Ta": [[4.753, 10.055, 1.545], [4.88, 0.599, 8.632], [6.558, 6.791, 10.038], [4.434, 5.612, 2.709], [10.118, 7.0, 8.986], [8.425, 0.314, 6.852], [10.366, 5.171, 1.542], [7.528, 7.515, 1.938], [6.68, 10.022, 4.162], [4.091, 1.689, 3.234], [5.526, 8.523, 7.0], [6.848, 2.836, 9.308], [1.089, 4.606, 9.994], [6.646, 2.619, 5.521]], "Y": [[9.453, 10.412, 2.109], [7.055, 4.017, 1.833], [10.233, 2.063, 10.974], [4.211, 4.604, 9.964], [9.197, 4.958, 4.583], [1.792, 1.607, 8.367], [1.872, 7.789, 0.648], [1.874, 7.193, 7.34]]}}, "structure_relaxed_by_dft": {"cubic_cell_side_angstrom": 11.047, "positions_angstrom": {"Hf": [[6.954, 5.584, 7.06], [1.418, 10.795, 2.309], [0.227, 0.3, 5.3], [3.07, 10.104, 5.778], [10.645, 9.863, 10.023], [7.39, 10.078, 10.078], [9.846, 3.839, 7.642], [1.354, 7.319, 3.848], [9.198, 8.179, 5.537], [1.174, 3.587, 4.607], [3.639, 4.654, 6.206]], "O": [[2.942, 6.679, 2.601], [8.702, 2.921, 9.226], [0.53, 9.638, 0.688], [4.966, 9.276, 5.27], [8.106, 6.517, 5.717], [10.479, 7.14, 4.487], [2.344, 3.152, 6.308], [2.265, 0.184, 4.284], [0.06, 2.019, 4.49], [6.374, 3.196, 10.968], [8.107, 3.917, 6.456], [4.915, 2.551, 8.671], [6.863, 7.446, 8.196], [3.313, 0.433, 1.745], [6.401, 4.899, 8.998], [0.314, 0.534, 9.551], [4.798, 6.738, 10.159], [2.079, 5.795, 5.27], [2.528, 2.799, 3.28], [0.429, 6.681, 1.956], [10.437, 5.876, 10.651], [4.986, 10.881, 3.423], [9.036, 8.354, 9.735], [7.217, 0.67, 5.198], [0.437, 5.565, 8.334], [9.831, 1.554, 6.823], [1.507, 11.012, 6.821], [5.947, 8.779, 2.503], [5.949, 10.719, 0.396], [7.06, 1.754, 7.294], [9.087, 3.616, 1.175], [4.215, 0.37, 6.914], [7.568, 10.991, 2.865], [10.306, 7.755, 7.222], [10.732, 4.285, 5.939], [6.697, 0.922, 9.575], [3.652, 8.669, 7.388], [7.257, 9.357, 6.153], [5.352, 6.705, 6.349], [5.352, 2.487, 2.315], [4.908, 2.063, 4.949], [10.98, 4.503, 3.233], [10.989, 0.945, 1.599], [0.137, 3.074, 8.952], [3.295, 5.576, 7.9], [4.254, 4.596, 4.226], [8.851, 5.611, 8.283], [2.496, 3.332, 9.68], [5.637, 4.071, 6.452], [4.579, 4.706, 1.16], [0.514, 3.825, 0.572], [10.963, 10.257, 3.644], [2.326, 5.847, 10.573], [7.467, 3.431, 4.024], [9.035, 10.873, 11.001], [9.611, 10.226, 5.789], [0.678, 8.141, 9.408], [3.324, 0.424, 9.523], [6.228, 6.174, 2.906], [3.717, 8.899, 0.541], [7.313, 5.952, 0.51], [9.032, 8.344, 1.434], [1.817, 8.517, 5.472], [8.753, 5.887, 2.509], [1.957, 8.896, 2.705], [8.669, 10.51, 8.464], [6.807, 8.336, 0.075], [7.978, 8.519, 3.798], [5.844, 9.811, 8.574]], "Ta": [[4.726, 10.031, 1.532], [4.873, 0.57, 8.627], [6.556, 6.77, 10.0], [4.435, 5.619, 2.733], [10.076, 6.97, 8.966], [8.413, 0.324, 6.848], [10.338, 5.158, 1.53], [7.506, 7.498, 1.919], [6.664, 10.008, 4.148], [4.053, 1.69, 3.232], [5.513, 8.493, 6.983], [6.832, 2.825, 9.269], [1.102, 4.586, 9.957], [6.614, 2.614, 5.503]], "Y": [[9.433, 10.381, 2.124], [7.025, 3.997, 1.819], [10.201, 2.056, 10.955], [4.22, 4.575, 9.981], [9.162, 4.965, 4.562], [1.793, 1.604, 8.339], [1.856, 7.768, 0.627], [1.855, 7.188, 7.329]]}}, "run_times": ["melt and quench on the learned potential PET-MAD-S 1.6 (with VASP's single points, to correct its pressure), 6 runs (99 to 102 atoms): 6,989 to 10,117 s each on 4 vCPUs (AMD EPYC).", "r²SCAN+rVV10 relaxation in VASP, 6 runs (99 to 102 atoms): 464 to 1,218 s each on 16 vCPUs (AMD EPYC).", "r²SCAN response to a field in VASP, 4 runs (99 to 102 atoms): 981 to 2,486 s each on 16 vCPUs (AMD EPYC, Intel Xeon).", "r²SCAN+rVV10 force constants in VASP, 4 runs (99 to 102 atoms): 597 to 1,178 s each on 16 vCPUs (AMD EPYC, Intel Xeon).", "r²SCAN+rVV10 elastic constants in VASP, 6 runs (99 to 102 atoms): 809 to 1,599 s each on 16 vCPUs (AMD EPYC, Intel Xeon).", "HSE06 levels in VASP, 4 runs (99 to 102 atoms): 233 to 388 s each on 16 vCPUs (AMD EPYC, Intel Xeon).", "r²SCAN optical spectrum in VASP, 4 runs (99 to 102 atoms): 567 to 1,262 s each on 16 vCPUs (AMD EPYC, Intel Xeon)."]}